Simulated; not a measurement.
{"material": "amorphous Ge₂₅In₁₈Te₅₇", "family": "selector and phase-change alloys", "design": {"base": "Te", "second": "Ge", "second_percent": 25, "third": "In", "third_percent": 18, "fourth": null, "fourth_percent": 0}, "nominal_atomic_percent": {"Ge": 25.0, "In": 18.0, "Te": 57.0}, "method": "One cell of this glass, which learned potentials quenched from the melt and DFT then relaxed. One cell's values scatter about the glass's. The melts were cooled under a load, which was chosen to bring six trial glasses near their measured densities. So fast a quench leaves more disorder than a real glass has, and the composition may really crystallise or unmix. VASP then calculated the cells in r²SCAN+rVV10 at one k-point, without spin. A cell counts as relaxed if no force is over 0.15 eV/Å. A learned potential proposes how the ions follow a strain or a field, and directions in which it slides are pinned. That can leave one cell's modulus a fifth too high. The moduli are Voigt's averages, an upper bound. Neighbours are counted within 0.4 Å of the sum of their covalent radii but not across four-membered rings, and their means are over the atoms. The mean bond length averages each kind of bond's median. The formation energy is from the elements' crystals and molecules, whose runs had their own cutoff and k-meshes, with no correction. The electrons' responses are plain r²SCAN's. The spectrum is of independent electrons on a finer mesh, with the empty bands raised by HSE06's shift. Tauc's line is fitted where α is 100,000 to 400,000 per cm. The index is at 1550 nm, from that spectrum alone. The index leaves out the defects' absorption, below the Tauc gap or under 0.25 eV in r²SCAN. A nearly gapless cell's index can be a fifth from the others'.", "check_against_measurements": {"summary": "Against measurements on chalcogenide films and glasses, this method's mean error, and its root-mean-square error in a change, were: density 3% low and 4% (32 cases, and 1 with no value); Young's modulus 14% low and 20% (32 cases); index 7% high and 11% (18 cases); dielectric constant κ 4% high and 24% (8 cases, and 2 with no value); Tauc gap 22% low and 29% (27 cases). Over amorphous materials of all sorts, they were 1% high and 2% for 50 bond lengths, and 1% high and 13% for 53 coordination numbers. Between like materials the Tauc gap did no better than predicting no change. There were too few cases to judge dielectric constant κ. No formation energy or thermal conductivity was compared.", "properties": {"density": {"bar": "met", "least_change_taken_as_resolved": "10%"}, "Young's modulus": {"bar": "missed, with an error in a change of 20%, against a bar of 13% and 44% for predicting no change", "least_change_taken_as_resolved": "22%"}, "refractive index": {"bar": "missed, with an error in a change of 11%, against a bar of 3.5% and 22% for predicting no change", "least_change_taken_as_resolved": "13%"}, "mean bond length": {"bar": "missed, with an error in a change of 2.7% among films, against a bar of 2% and 22% for predicting no change", "least_change_taken_as_resolved": "4%"}, "mean coordination number": {"bar": "missed, with an error in a change of 13% (15% among films), against a bar of 10% and 69% for predicting no change", "least_change_taken_as_resolved": "17%"}}, "failed": {"Tauc gap, between like materials": "an error in a change of 29%, against a bar of 9% and 24% for predicting no change"}}, "atoms_in_the_cell": {"Ge": 25, "In": 18, "Te": 57}, "density_g_per_cm3": 5.575, "youngs_modulus_gpa": 26.326, "mean_coordination": 3.1, "mean_bond_length_angstrom": 2.764, "formation_energy_ev_per_atom": -0.121, "static_dielectric_constant": 23.501, "refractive_index": 3.97, "tauc_gap_ev": 0.656, "bulk_modulus_gpa": 20.353, "shear_modulus_gpa": 10.248, "electronic_dielectric_constant": 13.117, "hse06_gap_between_levels_at_gamma_ev": 0.642, "failures": [], "structure_from_the_learned_potential": {"cubic_cell_side_angstrom": 14.939, "positions_angstrom": {"Ge": [[12.411, 4.677, 14.711], [5.216, 7.131, 3.132], [8.091, 10.829, 11.677], [13.106, 7.259, 2.133], [6.21, 1.09, 5.746], [3.24, 13.953, 13.846], [8.99, 4.915, 1.717], [10.474, 1.15, 10.827], [4.857, 8.433, 11.81], [2.694, 12.885, 7.929], [8.873, 2.998, 13.291], [12.814, 8.048, 4.541], [6.542, 12.777, 2.483], [13.913, 0.09, 8.131], [5.62, 4.083, 11.615], [9.452, 4.375, 9.946], [8.032, 1.482, 4.063], [3.233, 2.596, 14.032], [3.349, 14.363, 11.453], [3.906, 0.26, 5.507], [10.841, 12.496, 14.234], [14.505, 8.592, 9.351], [7.878, 4.752, 5.539], [13.358, 3.555, 10.928], [8.362, 6.41, 14.635]], "In": [[4.743, 9.972, 0.413], [13.856, 12.652, 1.182], [11.312, 10.035, 10.293], [1.376, 2.994, 6.75], [8.622, 8.227, 4.151], [1.269, 9.854, 3.135], [6.399, 11.896, 6.359], [6.848, 13.287, 13.116], [14.4, 14.896, 12.472], [3.123, 10.547, 11.154], [0.499, 7.172, 7.27], [9.999, 14.766, 6.914], [1.973, 5.951, 11.153], [3.221, 4.499, 5.286], [11.021, 13.303, 3.194], [1.344, 5.847, 0.97], [0.179, 14.76, 4.3], [11.186, 6.897, 7.565]], "Te": [[5.963, 9.95, 8.322], [0.851, 8.51, 11.659], [12.228, 1.741, 12.814], [5.639, 3.451, 6.731], [11.561, 12.823, 5.821], [1.311, 0.624, 14.609], [7.214, 14.43, 7.603], [11.606, 14.17, 9.278], [4.102, 9.581, 3.181], [1.155, 4.438, 13.421], [7.246, 11.316, 0.252], [11.817, 10.867, 1.981], [0.137, 1.458, 10.126], [14.621, 9.76, 5.393], [8.645, 14.622, 2.174], [11.354, 7.196, 0.209], [5.338, 12.876, 10.755], [6.968, 3.522, 2.853], [2.642, 11.398, 14.032], [3.675, 2.108, 11.376], [2.948, 7.186, 6.054], [12.294, 7.31, 10.14], [7.185, 8.022, 1.574], [3.884, 12.612, 5.206], [10.486, 3.01, 0.817], [10.802, 9.197, 5.91], [2.539, 1.314, 3.591], [10.235, 5.87, 3.803], [5.3, 0.055, 14.93], [13.93, 4.717, 2.247], [6.535, 4.351, 14.136], [7.431, 8.267, 12.004], [1.336, 12.926, 10.564], [8.569, 6.12, 8.207], [13.065, 0.233, 2.288], [8.062, 11.227, 4.205], [9.367, 14.445, 12.884], [11.549, 3.261, 8.853], [13.473, 12.374, 13.327], [0.238, 13.045, 6.7], [10.019, 2.27, 5.502], [3.016, 0.906, 7.877], [4.601, 6.32, 10.195], [0.563, 4.806, 8.99], [13.752, 1.87, 6.164], [7.498, 2.696, 10.309], [3.693, 4.977, 2.407], [10.188, 5.238, 12.295], [6.372, 7.161, 5.57], [1.402, 12.567, 2.412], [0.243, 8.49, 0.88], [8.975, 10.97, 9.081], [10.382, 10.157, 12.955], [13.263, 5.796, 5.943], [3.97, 7.56, 14.151], [13.627, 11.041, 9.165], [3.113, 10.022, 8.283]]}}, "structure_relaxed_by_dft": {"cubic_cell_side_angstrom": 14.922, "positions_angstrom": {"Ge": [[12.535, 4.409, 14.585], [5.797, 7.261, 2.542], [7.956, 10.742, 11.405], [12.583, 6.791, 2.459], [6.141, 1.073, 5.658], [3.168, 13.959, 13.935], [9.079, 4.852, 1.751], [10.01, 1.471, 11.404], [4.897, 8.444, 11.813], [2.711, 12.947, 7.998], [8.969, 2.982, 13.289], [12.876, 8.143, 4.635], [6.503, 12.757, 2.614], [13.766, 0.241, 8.074], [5.632, 3.958, 11.512], [9.293, 4.325, 9.849], [8.011, 1.444, 4.033], [3.177, 2.632, 14.066], [3.375, 14.344, 11.532], [3.834, 0.249, 5.461], [10.812, 12.527, 14.236], [14.491, 8.765, 9.433], [7.725, 4.705, 5.58], [13.229, 3.55, 10.919], [8.741, 6.682, 14.899]], "In": [[4.787, 10.062, 0.288], [13.855, 12.446, 1.277], [11.226, 10.068, 10.258], [1.361, 3.148, 6.813], [9.028, 7.757, 4.367], [1.599, 9.387, 3.314], [6.332, 11.92, 6.416], [6.741, 13.669, 13.27], [14.452, 14.737, 12.339], [3.163, 10.543, 11.306], [0.618, 7.515, 7.298], [9.852, 14.625, 7.041], [1.952, 6.073, 11.155], [2.9, 4.503, 4.907], [10.895, 13.246, 3.265], [1.27, 5.852, 0.969], [0.225, 14.605, 4.231], [11.246, 6.475, 7.754]], "Te": [[5.832, 9.912, 8.334], [0.798, 8.608, 11.775], [12.374, 1.681, 12.904], [5.464, 3.506, 6.514], [11.515, 12.785, 5.884], [1.208, 0.649, 14.563], [7.035, 14.465, 7.658], [11.548, 14.484, 9.326], [4.479, 9.667, 3.056], [1.064, 4.519, 13.359], [7.242, 11.525, 0.178], [11.559, 10.864, 1.855], [0.056, 1.56, 10.016], [14.549, 9.999, 5.291], [8.587, 14.606, 2.114], [11.509, 7.071, 0.065], [5.385, 12.81, 10.913], [7.013, 3.583, 2.873], [2.542, 11.393, 14.133], [3.573, 2.059, 11.389], [2.691, 7.335, 5.459], [12.321, 7.388, 10.237], [8.307, 8.62, 1.815], [3.768, 12.558, 5.313], [10.457, 2.887, 0.689], [10.849, 9.003, 6.117], [2.527, 1.279, 3.506], [10.602, 5.356, 3.856], [5.151, 0.302, 0.096], [13.925, 4.473, 2.205], [6.628, 3.984, 14.024], [7.458, 8.203, 11.968], [1.327, 12.991, 10.642], [8.441, 6.19, 8.257], [13.034, 0.102, 2.301], [8.002, 11.258, 4.304], [9.276, 13.916, 12.071], [11.482, 3.482, 8.696], [13.468, 12.248, 13.391], [0.217, 13.17, 6.8], [9.942, 2.12, 5.593], [3.027, 1.029, 7.834], [4.476, 6.509, 10.063], [0.509, 5.017, 8.934], [13.761, 1.949, 6.084], [7.456, 2.491, 10.066], [3.604, 4.92, 2.188], [10.133, 5.162, 12.195], [6.455, 7.137, 5.292], [1.388, 12.35, 2.562], [0.15, 8.404, 1.104], [8.946, 10.734, 8.804], [10.262, 10.207, 12.905], [13.48, 5.935, 5.992], [4.276, 7.49, 14.211], [13.542, 11.178, 9.208], [2.985, 10.093, 8.415]]}}, "run_times": ["melt and quench on a learned NEP in LAMMPS, and an anneal on PET-MAD-S 1.6, 6 runs (100 atoms): 974 to 1,518 s each on 4 vCPUs (AMD EPYC).", "r²SCAN+rVV10 relaxation in VASP, 6 runs (100 atoms): 634 to 1,874 s each on 16 vCPUs (AMD EPYC, Intel Xeon).", "r²SCAN response to a field in VASP, 4 runs (100 atoms): 1,556 to 5,107 s each on 16 vCPUs (AMD EPYC, Intel Xeon).", "r²SCAN+rVV10 force constants in VASP, 4 runs (100 atoms): 462 to 817 s each on 16 vCPUs (AMD EPYC, Intel Xeon).", "r²SCAN+rVV10 elastic constants in VASP, 6 runs (100 atoms): 755 to 1,088 s each on 16 vCPUs (AMD EPYC, Intel Xeon).", "HSE06 levels in VASP, 4 runs (100 atoms): 130 to 222 s each on 16 vCPUs (AMD EPYC, Intel Xeon).", "r²SCAN optical spectrum in VASP, 4 runs (100 atoms): 386 to 808 s each on 16 vCPUs (AMD EPYC, Intel Xeon)."]}